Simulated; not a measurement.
{"formula": "Gd3CBr5", "space_group": "P-1", "property": "refractive index and optical absorption", "method": {"name": "r²SCAN+rVV10 by independent particles, moved to HSE06's gap, without excitons, local fields, phonons or spin–orbit coupling", "program": "dft", "known_error": "We have no test on magnets, and in our tests on 54 other crystals with direct gaps over 1.2 eV, it missed the refractive index measured below the gap by 3% on average."}, "notes": ["The onsets share the error of HSE06's gap. In our tests on 150 semiconductors to which it gave 1 to 4 eV, HSE06 missed the measured gap by 0.3 eV on average, and was up to about 1 eV too narrow in ionic ones.", "Coordinates of k are in the reciprocal axes of the conventional cell.", "The remaining notes are on the crystal's structure and ground state.", "r²SCAN+rVV10 can choose the wrong magnetic order, or give one to a crystal that really has none."], "caution": "Some of these results are doubtful; see the notes after them.", "values": {"refractive_index_at_long_wavelengths": 2.48, "electronic_permittivity": 6.13, "refractive_index_at_589_nm": 2.55, "refractive_index_at_589_nm_by_polarisation": {"at 21° from b": 2.42, "at 22° from c": 2.58, "at 38° from a": 2.66}, "birefringence_at_long_wavelengths": 0.105, "birefringence_at_589_nm": 0.24, "abbe_number": null, "onset_of_direct_absorption_at_1_per_μm_eV": 1.12, "onset_above_band_gap_eV": 0.11, "onset_of_direct_absorption_at_10_per_μm_eV": 2.41, "direct_absorption_at_589_nm_per_μm": 4.8, "efficiency_of_an_ideal_solar_cell_0.5_μm_thick_by_direct_absorption_percent": 28.3}, "structure": {"cell": {"a": 7.301, "b": 8.792, "c": 8.853, "alpha": 108.08, "beta": 97.12, "gamma": 105.46}, "sites": [["Gd", "2i", 0.0241, 0.2172, 0.4191], ["Gd", "2i", 0.1107, 0.5443, 0.2673], ["Gd", "2i", 0.3972, 0.6535, 0.6997], ["C", "2i", 0.0968, 0.5343, 0.5469], ["Br", "2i", 0.094, 0.876, 0.3162], ["Br", "2i", 0.1746, 0.2261, 0.1358], ["Br", "2i", 0.2613, 0.5852, 0.9684], ["Br", "2i", 0.358, 0.9749, 0.7819], ["Br", "2i", 0.4541, 0.3129, 0.5906]], "relaxed_in": "r²SCAN+rVV10", "starting_structure": "a guess, made by putting other elements into another crystal's structure, and relaxing or resizing it with learned potentials"}, "ground_state": {"method": "r²SCAN+rVV10", "program": "dft", "energy_above_hull_meV_per_atom": 0, "magnetic_order": "antiferromagnetic"}, "notes_on_the_results": {"notes": ["Every transition is moved up by 0.44 eV, which makes the least direct gap 1.08 eV, as in HSE06. The band gap in HSE06 is 1.01 eV, and without phonons nothing is absorbed between the two.", "The transition across r²SCAN+rVV10's least direct gap, at the zone-boundary point k = (0.5, −0.5, 0), is weak: its Kane energy 2|p|²/m is 0.04 eV, as a mean over polarisations. The first transition at that point whose mean Kane energy is 1 eV or more lies 1.37 eV higher.", "Some polarisation reaches 1 per μm at 1.08 eV, and at 1.32 eV all of them do, a spread of 0.24 eV. The first polarisation lies at 45° from a and the last at 17° from b, 81° apart.", "Up to 8 eV, the mean ε₂, smoothed by 0.1 eV, has peaks of 2.3 at 1.7 eV, 5.8 at 2.9 eV, 3.8 at 3.8 eV and 5.4 at 7.5 eV.", "Light of 589 nm lies above the direct gap, so the index there is the real part of a complex one, which we haven't tested and which can change fast with the wavelength. The mean index rises by 0.2810 from 656 to 486 nm, for an Abbe number of 5.5, which doesn't count, since the crystal absorbs at or near those wavelengths.", "Sunlight (AM1.5G) offers 47.9 mA/cm² above the band gap of 1.01 eV, of which a film 500 nm thick on a mirror, with no reflection at its front, absorbs 43.0 by direct transitions. With only the radiative loss of a perfect absorber with that gap, a film's efficiency would be 28.3%.", "In a magnet one shift for all transitions is crude, and those within an ion's own shell, which colour many such crystals, are missing. Local fields, which are strong in a molecule or a molecular ion, would lower the index most along its bonds, and can halve the birefringence. r²SCAN+rVV10 misplaces the f levels of Gd, so the transitions from or to them are unreliable.", "The remaining notes are on the crystal's structure and ground state.", "Learned potentials relaxed some other structures of this formula and put them higher, and DFT didn't calculate them, so one may still be lower.", "At its size, the gap in r²SCAN+rVV10 is typically 20 to 40% too narrow, by our tests, and can be under half the real one."]}, "run_times": {"this_property": ["HSE06 single point with band energies (18 atoms, 18 k-points, bands at 6 k-points, spin-polarised): 84 s on 32 vCPUs (Intel Xeon).", "PBEsol+U single point (18 atoms, 8 k-points, spin-polarised): 29 s on 4 vCPUs (Intel Xeon).", "HSE06 single point (18 atoms, 18 k-points, spin-polarised): 57 s on 32 vCPUs (Intel Xeon).", "r²SCAN+rVV10 single point with independent-particle optics (18 atoms, 96 k-points, 48-point k-mesh for the optics, 255 bands, k·p interpolation between the k-points, spin-polarised): 8.1 min on 16 vCPUs (Intel Xeon).", "r²SCAN+rVV10 single point with independent-particle optics (18 atoms, 96 k-points, 1 k-point for the optics, 100 empty bands, spin-polarised): 8.7 min on 16 vCPUs (Intel Xeon).", "Together these used 5.8 vCPU-hours."]}}